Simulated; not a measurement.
{"formula": "TlLu2CuS4", "space_group": "Cmcm", "property": "electric field gradients and quadrupole couplings", "method": {"name": "r²SCAN", "program": "dft", "known_error": "In our tests on 74 crystals, 83 quadrupole couplings of various elements lay typically 10% from the measured ones, and within 25% four times in five, though small ones can be far off."}, "notes": ["The gradients are for atoms at rest. Vzz is the tensor's principal value of largest size. A coupling is the size of eQVzz/h, for the isotope's tabulated quadrupole moment Q (Stone, IAEA, INDC(NDS)-0833, 2021). A site's number counts its element's sites in the structure's order.", "Spin–orbit coupling is left out, which can move the gradients at and beside Tl and Lu. In our tests it moved some heavy elements' by next to nothing, and Bi's in Bi₂Se₃ by over half.", "We haven't compared a gradient at Tl with measurement, so the known error doesn't cover it.", "The remaining notes are on the crystal's structure and ground state.", "r²SCAN puts Cu's and Ag's filled d levels too high, so such a compound's gap is typically 0.6 to 1.1 eV too narrow, and can close."], "values": {"sites": {"Tl": {"Vzz_1e21_V_per_m2": 6.95, "asymmetry": 0.37}, "Lu": {"Vzz_1e21_V_per_m2": 2.42, "asymmetry": 0.6, "isotope": "175Lu", "quadrupole_coupling_size_MHz": 204, "highest_NQR_line_MHz": 42.1}, "Cu": {"Vzz_1e21_V_per_m2": -2.43, "asymmetry": 0.73, "Vzz_axis": "along a", "isotope": "63Cu", "quadrupole_coupling_size_MHz": 12.9, "highest_NQR_line_MHz": 7.01}, "S1": {"Vzz_1e21_V_per_m2": -2.82, "asymmetry": 0.63, "isotope": "33S", "quadrupole_coupling_size_MHz": 4.73, "highest_NQR_line_MHz": 2.51}, "S2": {"Vzz_1e21_V_per_m2": 3.82, "asymmetry": 0.55, "isotope": "33S", "quadrupole_coupling_size_MHz": 6.4, "highest_NQR_line_MHz": 3.36}, "S3": {"Vzz_1e21_V_per_m2": 2.91, "asymmetry": 0.52, "isotope": "33S", "quadrupole_coupling_size_MHz": 4.88, "highest_NQR_line_MHz": 2.55}}}, "structure": {"cell": {"a": 3.881, "b": 13.325, "c": 13.58}, "sites": [["Tl", "4c", 0, 0.1081, 0.25], ["Lu", "8f", 0, 0.3663, 0.0629], ["Cu", "4c", 0, 0.8321, 0.25], ["S", "4a", 0, 0, 0], ["S", "4c", 0, 0.4275, 0.25], ["S", "8f", 0, 0.2616, 0.6071]], "relaxed_in": "r²SCAN", "starting_structure": "a guess, made by putting other elements into another crystal's structure, and relaxing or resizing it with learned potentials"}, "ground_state": {"method": "r²SCAN", "program": "dft", "energy_above_hull_meV_per_atom": 0, "magnetic_order": "none"}, "notes_on_the_results": {"notes": ["By Löwdin's projections, Cu's d orbitals hold 9.76 electrons, and dxy + dx²−y² − (dxz + dyz)/2 − dz² is −0.02, with z along the axis of Vzz. These counts move charge from anions to cations, so they compare only between sites with like neighbours, and to about 0.03 electron. A positive imbalance makes Vzz more positive, but uneven p orbitals, which aren't counted, often outweigh it."]}, "run_times": {"this_property": ["r²SCAN single point with electric field gradients (16 atoms, 180 k-points): 16 s on 16 vCPUs (Intel Xeon).", "r²SCAN single point (16 atoms, 180 k-points): 24 s on 16 vCPUs (Intel Xeon).", "Together these used 11 vCPU-minutes."]}}